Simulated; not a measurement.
{"formula": "Sr4Mn3O8Cl2", "space_group": "I4/mmm", "property": "Bader charges", "method": {"name": "r²SCAN+U (U = 1.7 eV on Mn), with Bader's analysis of the density", "program": "our DFT code", "known_error": "In our tests on over 100 crystals, our DFT code's and VASP's mean charges of an element differed by 0.01 e in the median, and by about 0.3 e at most, in perchlorates, where our DFT code's match a calculation with all the electrons."}, "notes": ["Sites are numbered by element in the order of the structure's list, and are given only where an element's atoms differ by 0.05 e or more.", "A Bader charge is not an oxidation state: in a salt it's usually smaller, and in an alloy it also counts how the atoms share the space.", "Our own script averages the atoms' charges, and gives any maximum of the density on a bond between two like atoms of a non-metal or metalloid to those atoms.", "The remaining notes are on the crystal's structure and ground state.", "In our tests on oxides, the gap in r²SCAN with a U missed measured ones by 0.5 eV on average, and was about as often too wide as too narrow.", "r²SCAN+U can choose the wrong magnetic order, or give one to a crystal that really has none."], "values": {"mean_charges_e": {"Sr": 1.61, "Mn": 1.86, "O": -1.3, "Cl": -0.82}, "charges_of_unlike_sites_e": {"Mn1": 2.0, "Mn2": 1.79, "O1": -1.25, "O2": -1.31, "O3": -1.32}, "mean_basin_volumes_Å3": {"Sr": 15.9, "Mn": 7.7, "O": 12.4, "Cl": 27.8}}, "structure": {"cell": {"a": 3.834, "c": 32.797}, "sites": [["Sr", "4e", 0, 0, 0.323], ["Sr", "4e", 0, 0, 0.4427], ["Mn", "2a", 0, 0, 0], ["Mn", "4e", 0, 0, 0.1189], ["O", "4c", 0, 0.5, 0], ["O", "4e", 0, 0, 0.0585], ["O", "8g", 0, 0.5, 0.127], ["Cl", "4e", 0, 0, 0.2146]], "relaxed_in": "r²SCAN+U (U = 1.7 eV on Mn)", "starting_structure": "a calculated one from the Materials Project"}, "ground_state": {"method": "r²SCAN+U", "program": "our DFT code", "energy_above_hull_meV_per_atom": 0, "magnetic_order": "antiferromagnetic"}, "run_times": {"this_property": ["Our DFT code, r²SCAN+U single point with Bader charges (34 atoms, 96 k-points, spin-polarised): 43 s on 16 vCPUs (AMD EPYC)."]}}